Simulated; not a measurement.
{"title": "First ligand exchange, on α-cristobalite SiO₂(101) with 4.9 single silanols per nm²: Si(OMe)₄ binds at O–H and loses OMe as MeOH, helped by one MeNH₂ from the gas, which passes the proton on", "sort": "first ligand exchange", "process": "Steps of this sort occur in a precursor's half-cycle of atomic layer deposition. These molecules and this surface are one of many combinations that were calculated for comparison, and need not be a working process.", "equation": "O–H* + Si(OMe)₄ + MeNH₂ → O–Si(OMe)₃* + MeOH + MeNH₂", "notation": "A star marks what is bound to the surface. OMe is methoxo. Energies from the gas include the helping molecule's own adsorption.", "surface": "α-cristobalite SiO₂(101) with 4.9 single silanols per nm²", "molecules": ["Si(OMe)₄, tetramethoxysilane", "MeNH₂, methylamine", "MeOH, methanol"], "series": [{"series": "on α-cristobalite SiO₂(101) with 4.9 single silanols per nm²: SiL₄ binds at O–H and loses L as HL, helped by one MeNH₂ from the gas, which passes the proton on", "what_changes": "the ligand L", "here": "OMe"}, {"series": "on α-cristobalite SiO₂(101) with 4.9 single silanols per nm²: a precursor of Si binds at O–H and loses OMe as MeOH, helped by one MeNH₂ from the gas, which passes the proton on", "what_changes": "the rest of the precursor", "here": "Si(OMe)₄"}, {"series": "on α-cristobalite SiO₂(101) with 4.9 single silanols per nm²: Si(OMe)₄ binds at O–H and loses OMe as MeOH, with or without a helper, whose own adsorption counts in energies from the gas", "what_changes": "the helping molecule", "here": "one MeNH₂ from the gas, which passes the proton on"}], "method": {"slab": "The slab was cut from the bulk crystal, with two sheets of tetrahedra. Its lowest layers are held at the bulk's places, and their cut bonds are capped with H. Its top was annealed with the learned potential PET-MAD-S 1.6, and r²SCAN+rVV10 then chose among several forms. The cell has r²SCAN+rVV10's own lattice constants. For this record DFT relaxed all but the 40 held atoms of the slab's 112 (Si₃₂H₁₆O₆₄), in a periodic cell of 12.86 by 12.86 Å at 99° (1.63 nm²) that is 27.5 Å high. Any DFT that went into making the slab beforehand, as for its lattice constants, was done in our DFT code, another plane-wave PAW code.", "dft": "Plane-wave PAW DFT in VASP 6.6.1, with a cutoff of 500 eV, the Γ point alone, Gaussian smearing of 0.01 eV and a dipole correction. Each gas is one molecule in a box, at the same cutoff. The PAW datasets are VASP's C_GW_new, H_GW, N_GW_new, O_GW_new and Si, whose projectors are applied in real space on slabs. Structures were converged on r²SCAN+rVV10's own forces, to 0.03 eV/Å unless a doubt says otherwise, by our optimiser, in which a learned potential only chooses the next point. Each energy is then a single point from a fresh start, with its total moment held at a whole number. Where a closed shell on a slab had orbitals that polarise easily, or a narrow gap, a start with opposed moments was tried too, and a triplet if that won, if the gap was narrow or, in r²SCAN+rVV10, if one atom had filled and empty levels close together. A molecule with a small gap was tried at other total moments. Other methods began from r²SCAN+rVV10's moments, and on a slab kept an open shell's total. The lowest state is given, and that search can miss a lower one. The values in HSE06-D3(BJ), rev-vdW-DF2 and RPBE are such single points on r²SCAN+rVV10's structures, and not those methods' own minima or saddles. RPBE has no dispersion term, so can put a state that dispersion binds, as it does a large adsorbed molecule, far too high. Short launches in RPBE start each run, seed its spins, and print the charges of r²SCAN+rVV10's orbitals, which they then hold still. Their energies and forces, of which VASP can warn, aren't used.", "search": "Paths were searched with the potential PET-MAD (PET-MAD-S 1.6, learned from r²SCAN without spin), with D3(BJ) added. From 4 choices of reacting atoms it relaxed 224 poses with the bonds half made, tried to climb from 32 of them to saddles, and drove the bonds from 20 other starts, and found 10 paths, repeats included. A second learned potential made 184 further searches for saddles and relaxed 200 poses of the adsorbed gas. The path that is given began as the second potential's proposal. 9 of the lowest paths were then tried in DFT. The record gives one that runs downhill from the gas if there is one, and otherwise the lowest, preferring those without side reactions. Each saddle has a negative curvature in DFT, and was followed down on both sides. A lower path, or another reaction altogether, may exist. Any barrier between the gas and the path's start wasn't searched for in DFT.", "clusters": "A value “on a cluster” is the slab's in HSE06-D3(BJ), plus the named method's less HSE06-D3(BJ)'s on C5H21NO5Si2, which is cut from each structure around the reacting atoms, with H on its 3 cut bonds. A gas is its own cluster. Those runs are PySCF's, all-electron and scalar-relativistic (X2C), with density fitting and no counterpoise correction. The functionals are in x2c-TZVPPall with added diffuse functions, and the VV10 and rVV10 terms are evaluated on densities that were converged without them. Whatever the cluster leaves out, such as most of a molecule's binding by dispersion, stays the hybrid's. As a test of the cut, the change from r²SCAN+rVV10 to HSE06-D3(BJ) in the barrier differs by 0.01 eV between cluster and slab, or 2% of that value. In six other cases, ωB97M-V's values on a cluster lay a mean 0.07 eV (6%) from its values on the whole slab in our DFT code, mostly binding more, and 0.19 eV (25%) for one adsorption.", "zero_point_terms": "They are harmonic, from the vibrations of 19 atoms at and around the reacting bonds, with all the others held. Each is for r²SCAN+rVV10's own states, and needn't suit a method whose value is between others. None is given for a value whose free molecule isn't wholly among those atoms. DFT's are from central differences of 0.03 Å, which soften the turning of an X–H, so that a free H₂'s or HF's reads up to about 200i cm⁻¹. "}, "known_errors": ["This sort of step missed our check against measurements. Against 4 measured apparent activation energies, of silanes with silica's OH and of water with Al–CH₃, with zero-point terms added, r²SCAN+rVV10 was off by 0.27 eV on average (31% of their mean size), and too low in 2. On the same structures the error was 0.26 eV (30%) in HSE06-D3(BJ), 0.28 eV (33%) in rev-vdW-DF2, 0.48 eV (56%) in RPBE. Of 5 differences over 0.3 eV between those cases, r²SCAN+rVV10 had the right sign in 3, and was off by 0.45 eV (55%) on average. One reference was measured in supercritical CO₂, and one is our slope through two measured rates. No barrier of a metal precursor, or on a nitride, was checked. As a rough test of energies, one molecule's ligand exchanges in r²SCAN+rVV10 released this share of a whole cycle's measured heat, which includes the film's condensation: 72% for Al₂O₃. These checks, and any counts of repeated searches, are from calculations in our DFT code, another code. On our DFT code's structures for 81 cases, VASP's barriers and energies differed from that code's by a mean 0.016 eV in r²SCAN+rVV10 (1.4% of their mean size), by 0.009 eV or less in HSE06-D3(BJ) and RPBE (under 1%), and by 0.031 eV in rev-vdW-DF2 (3%). In the 38 quickest of 64 cases that were repeated whole, r²SCAN+rVV10's values differed by a median 0.013 eV (1%). But three of those searches ended with another path or site, and had values up to fourfold, or 1.5 eV, apart.", "In 97 random steps of this kind, searched with one potential, a second search with twice the tries found a path more than 0.1 eV lower, or one with no barrier, in 16, where barriers averaged 0.9 eV. Three slower ones hadn't ended, and neither search can find a mechanism that wasn't among its routes.", "In our DFT code, a finer k-mesh moved barriers and reaction energies by under 0.01 eV on average (under 1%), and by 0.17 eV at most.", "Energies are electronic ones, extrapolated to no smearing, with no zero-point, thermal or entropy terms and no spin–orbit coupling. They hold for this slab and coverage, and the slab's size wasn't varied for this case."], "reacting_bonds": {"site_and_mechanism": "at an OH bonded to one Si, with that group's own hydrogen, with MeNH₂ passing the proton on", "bonds_to_form": ["H109–N135", "H139–O115", "Si113–O105"], "bonds_to_break": ["N135–H139", "O105–H109", "Si113–O115"]}, "outcome": "Two saddles were found on the path. The path's largest rise is from the path's end to the products apart.", "values": [{"quantity": "barrier", "definition": "The energy of saddle 1 less that of the adsorbed complex. It's the path's largest rise from a minimum to a later saddle. The path itself starts 0.14 eV above the latter, and no barrier between those two was calculated. In rev-vdW-DF2, another of the path's saddles or minima gives a larger value, which is the one given.", "eV": {"r²SCAN+rVV10": 0.38, "HSE06-D3(BJ)": 0.53, "rev-vdW-DF2": 0.38, "RPBE": 0.62, "ωB97M-V on a cluster": 0.47}, "agreement": "The slab's 3 methods with dispersion span 0.15 eV, or 39% of r²SCAN+rVV10's value.", "zero_point_term_to_add_eV": {"r²SCAN+rVV10": 0.01}}, {"quantity": "saddle's energy from the gas", "definition": "The energy of saddle 1 less that of the reactants apart. It's negative where the saddle lies below the gas's level. In rev-vdW-DF2, another of the path's saddles or minima gives a larger value, which is the one given.", "eV": {"r²SCAN+rVV10": -1.52, "HSE06-D3(BJ)": -1.38, "rev-vdW-DF2": -1.37, "RPBE": 0.49, "ωB97M-V on a cluster": -1.39}, "agreement": "The slab's 3 methods with dispersion agree on the sign, and span 0.15 eV, or 10% of r²SCAN+rVV10's value. RPBE, without dispersion, has the opposite sign to r²SCAN+rVV10."}, {"quantity": "reverse barrier", "definition": "The energy of saddle 1 less that of the path's end. It's the largest such rise on the way back from the path's end. In rev-vdW-DF2, another of the path's saddles or minima gives a larger value, which is the one given.", "eV": {"r²SCAN+rVV10": 0.76, "HSE06-D3(BJ)": 0.91, "rev-vdW-DF2": 0.77, "RPBE": 1.17, "ωB97M-V on a cluster": 0.83}, "agreement": "The slab's 3 methods with dispersion span 0.15 eV, or 20% of r²SCAN+rVV10's value.", "zero_point_term_to_add_eV": {"r²SCAN+rVV10": 0.02}}, {"quantity": "largest rise", "definition": "Each method's own largest rise from one state to a later one, between the reactants and the products, among the states that it calculated. In r²SCAN+rVV10 it's from the path's end to the products apart.", "eV": {"r²SCAN+rVV10": 1.54, "HSE06-D3(BJ)": 1.48, "rev-vdW-DF2": 1.48, "RPBE": 0.62, "ωB97M-V on a cluster": 1.42}, "agreement": "The slab's 3 methods with dispersion span 0.06 eV, or 4% of r²SCAN+rVV10's value.", "zero_point_term_to_add_eV": {"r²SCAN+rVV10": -0.11}}, {"quantity": "adsorption energy", "definition": "The energy of the adsorbed complex less that of the reactants apart. It's negative where the gas binds, before it reacts. Only places near the reacting sites were searched.", "eV": {"r²SCAN+rVV10": -1.9, "HSE06-D3(BJ)": -1.91, "rev-vdW-DF2": -1.76, "RPBE": -0.13, "ωB97M-V on a cluster": -1.86}, "agreement": "The slab's 3 methods with dispersion agree on the sign, and span 0.15 eV, or 8% of r²SCAN+rVV10's value. RPBE, without dispersion, has the same sign as r²SCAN+rVV10."}, {"quantity": "reaction energy", "definition": "The energy of the products apart less that of the reactants apart. It's negative where the step releases energy. The surface after was relaxed from this path's end, and may not be in its lowest form.", "eV": {"r²SCAN+rVV10": -0.74, "HSE06-D3(BJ)": -0.81, "rev-vdW-DF2": -0.66, "RPBE": -0.08, "ωB97M-V on a cluster": -0.81}, "agreement": "The slab's 3 methods with dispersion agree on the sign, and span 0.15 eV, or 20% of r²SCAN+rVV10's value. RPBE, without dispersion, has the same sign as r²SCAN+rVV10."}, {"quantity": "reaction energy to the lowest product found", "definition": "The same equation's energy, to the lowest product of a separate search over sites and conformers, which a learned potential proposed and DFT relaxed. No path to that product was calculated. This case's series take this value. Its route or site, before it relaxed: at an OH bonded to one Si, with that group's own hydrogen, with MeNH₂ passing the proton on. In it O98 is bonded to Si113 and Si74; Si113 is bonded to O98, O130, O125 and O120.", "eV": {"r²SCAN+rVV10": -0.86, "HSE06-D3(BJ)": -0.98, "rev-vdW-DF2": -0.8, "RPBE": -0.21}, "agreement": "The slab's 3 methods with dispersion agree on the sign, and span 0.18 eV, or 21% of r²SCAN+rVV10's value. RPBE, without dispersion, has the same sign as r²SCAN+rVV10."}, {"quantity": "reaction energy before anything leaves", "definition": "The energy of the path's end less that of the reactants apart.", "eV": {"r²SCAN+rVV10": -2.28, "HSE06-D3(BJ)": -2.3, "rev-vdW-DF2": -2.15, "RPBE": -0.69, "ωB97M-V on a cluster": -2.22}, "agreement": "The slab's 3 methods with dispersion agree on the sign, and span 0.15 eV, or 7% of r²SCAN+rVV10's value. RPBE, without dispersion, has the same sign as r²SCAN+rVV10."}, {"quantity": "desorption energy of what leaves", "definition": "The energy of the products apart less that of the path's end. It includes the surface's relaxation afterwards, and no barrier to it was searched for.", "eV": {"r²SCAN+rVV10": 1.54, "HSE06-D3(BJ)": 1.48, "rev-vdW-DF2": 1.48, "RPBE": 0.61, "ωB97M-V on a cluster": 1.42}, "agreement": "The slab's 3 methods with dispersion agree on the sign, and span 0.06 eV, or 4% of r²SCAN+rVV10's value. RPBE, without dispersion, has the same sign as r²SCAN+rVV10.", "zero_point_term_to_add_eV": {"r²SCAN+rVV10": -0.11}}], "rate_constants": {"about": "log₁₀ of rates in s⁻¹ over one saddle at one site, by harmonic transition-state theory. Each takes its method's energies, and r²SCAN+rVV10's quantum vibrations of the atoms that the zero-point terms cover, with those under 50 cm⁻¹ raised to that. The spread is that of the methods with dispersion. It isn't the whole error, since tunnelling, other paths, anharmonic motion and the other atoms' entropy are left out. None is given where a barrier is too low for the theory, or from a molecule that the method binds by under 3kT. They haven't been checked against measurements, and aren't rates of growth or etching.", "tables": [{"of": "From the adsorbed complex over saddle 1. The molecule can desorb instead, so this doesn't rank gases by how readily they react. The products lie above this saddle, so the whole step can be far slower.", "rates": [{"celsius": 100, "log10_per_second": {"r²SCAN+rVV10": 6.7, "HSE06-D3(BJ)": 4.6, "rev-vdW-DF2": 6.9, "RPBE": null, "ωB97M-V on a cluster": 5.4}, "spread_in_decades": 2.3}, {"celsius": 200, "log10_per_second": {"r²SCAN+rVV10": 7.7, "HSE06-D3(BJ)": 6.1, "rev-vdW-DF2": 8.0, "RPBE": null, "ωB97M-V on a cluster": 6.8}, "spread_in_decades": 1.9}, {"celsius": 300, "log10_per_second": {"r²SCAN+rVV10": 8.4, "HSE06-D3(BJ)": 7.1, "rev-vdW-DF2": 8.6, "RPBE": null, "ωB97M-V on a cluster": 7.6}, "spread_in_decades": 1.5}, {"celsius": 400, "log10_per_second": {"r²SCAN+rVV10": 8.9, "HSE06-D3(BJ)": 7.8, "rev-vdW-DF2": 9.1, "RPBE": null, "ωB97M-V on a cluster": 8.2}, "spread_in_decades": 1.3}]}, {"of": "Backwards from the path's end over saddle 1. The molecule can desorb instead, so this doesn't rank gases by how readily they react.", "rates": [{"celsius": 100, "log10_per_second": {"r²SCAN+rVV10": 0.7, "HSE06-D3(BJ)": -1.3, "rev-vdW-DF2": 0.9, "RPBE": -4.9, "ωB97M-V on a cluster": -0.2}, "spread_in_decades": 2.2}, {"celsius": 200, "log10_per_second": {"r²SCAN+rVV10": 2.9, "HSE06-D3(BJ)": 1.2, "rev-vdW-DF2": 3.0, "RPBE": -1.6, "ωB97M-V on a cluster": 2.1}, "spread_in_decades": 1.8}, {"celsius": 300, "log10_per_second": {"r²SCAN+rVV10": 4.2, "HSE06-D3(BJ)": 2.9, "rev-vdW-DF2": 4.4, "RPBE": 0.6, "ωB97M-V on a cluster": 3.6}, "spread_in_decades": 1.5}, {"celsius": 400, "log10_per_second": {"r²SCAN+rVV10": 5.2, "HSE06-D3(BJ)": 4.1, "rev-vdW-DF2": 5.3, "RPBE": 2.1, "ωB97M-V on a cluster": 4.7}, "spread_in_decades": 1.2}]}]}, "notes": ["Where two minima follow each other on the path, the saddle between them wasn't located. They can differ in conformation or in bonding.", "HSE06-D3(BJ)'s exact exchange is on VASP's coarser grid (PRECFOCK = Fast). "], "states": {"about": "All of these are r²SCAN+rVV10's, unless a key names another method. An atom's number is its place in the cell, and a bonded neighbour is any atom within about 1.3 times the sum of the covalent radii, which at a saddle can be a mere contact. Energies count from the surface before the step, with any arriving gas far away. An imaginary wavenumber is from DFT's curvature along a direction that the optimiser's model gave, so its size is roughly a lower limit. Stiff vibrations are the harmonic ones above 1300 cm⁻¹, of the atoms around the reacting bonds alone. A slab's gap and edges are those of the whole thin slab at its k-points, surface states and underside included, so they aren't the material's own. Where a molecule has no bound empty level, its LUMO is a state of its box. The dipole is the whole cell's, and is positive where its positive end is on top. Bader's charges are from VASP's smooth valence density, in basins that critic2 found, and in tests lay up to 0.23 e from those of our DFT code (about 6% of Si's, and 10% of H's). ", "in_order": [{"state": "the surface before the step", "is": "a minimum", "lengths_Å": {"O105–H109": 0.96}, "stiff_vibrations_per_cm": [3773], "bonded_neighbours_Å": {"O105": "H109 0.96, Si81 1.63", "H109": "O105 0.96"}, "bader_charges_e": {"O105": -1.49, "H109": 0.69}, "gap_eV": {"r²SCAN+rVV10": 6.71, "HSE06-D3(BJ)": 7.75}, "band_edges_from_the_vacuum_eV": {"r²SCAN+rVV10": {"highest_filled": -8.31, "lowest_empty": -1.6}, "HSE06-D3(BJ)": {"highest_filled": -9.2, "lowest_empty": -1.44}}, "dipole_e_Å": -0.1}, {"state": "the first arriving gas", "is": "a molecule of SiC₄H₁₂O₄", "lengths_Å": {"Si113–O115": 1.62}, "stiff_vibrations_per_cm": [1471, 1490, 1494, 3000, 3068, 3104], "bonded_neighbours_Å": {"Si113": "O130 1.62, O120 1.62, O125 1.62, O115 1.62", "O115": "C114 1.42, Si113 1.62"}, "bader_charges_e": {"Si113": 3.21, "O115": -1.39}, "homo_lumo_gap_eV": {"r²SCAN+rVV10": 6.71, "HSE06-D3(BJ)": 7.32}}, {"state": "the second arriving gas", "is": "a molecule of CH₅N", "lengths_Å": {"N135–H139": 1.01}, "bonded_neighbours_Å": {"N135": "H140 1.01, H139 1.01, C134 1.46", "H139": "N135 1.01"}, "bader_charges_e": {"N135": -1.16, "H139": 0.39}, "homo_lumo_gap_eV": {"r²SCAN+rVV10": 5.5, "HSE06-D3(BJ)": 6.0}}, {"state": "the adsorbed complex", "is": "a minimum off the path, the lowest that was found with the gas whole, which may lie at another site", "energy_eV": -1.9, "lengths_Å": {"H139–O115": 7.02, "N135–H139": 1.01, "Si113–O115": 1.63, "N135–H109": 1.65, "O120–H101": 1.82}, "bonded_neighbours_Å": {"H101": "O97 0.97", "H109": "O105 1.02", "Si113": "O125 1.62, O130 1.62, O120 1.63, O115 1.63", "O115": "C114 1.44, Si113 1.63", "O120": "C119 1.44, Si113 1.63", "N135": "H139 1.01, H140 1.02, C134 1.47", "H139": "N135 1.01"}, "bader_charges_e": {"H101": 0.68, "H109": 0.67, "Si113": 3.21, "O115": -1.4, "O120": -1.38, "N135": -1.21, "H139": 0.42, "sum over the atoms from the gas": 0.13}, "gap_eV": {"r²SCAN+rVV10": 5.55, "HSE06-D3(BJ)": 6.26}, "dipole_e_Å": 0.85}, {"state": "the path's start", "is": "a minimum", "energy_eV": -1.75, "lengths_Å": {"H109–N135": 1.51, "H139–O115": 2.49, "Si113–O105": 3.23, "N135–H139": 1.01, "O105–H109": 1.06, "Si113–O115": 1.62}}, {"state": "saddle 1", "is": "a saddle", "energy_eV": -1.52, "lengths_Å": {"H109–N135": 1.13, "H139–O115": 2.24, "Si113–O105": 2.35, "N135–H139": 1.02, "O105–H109": 1.42, "Si113–O115": 1.64}, "angles_deg": {"H139–N135–H109": 104, "O105–H109–N135": 172, "N135–H139–O115": 111, "Si113–O115–H139": 123, "H109–O105–Si113": 103, "O115–Si113–O105": 79}, "bonded_neighbours_Å": {"O105": "Si81 1.59", "H109": "N135 1.13", "Si113": "O115 1.64, O130 1.65, O125 1.66, O120 1.67", "O115": "C114 1.43, Si113 1.64", "N135": "H139 1.02, H140 1.02, H109 1.13, C134 1.48", "H139": "N135 1.02"}, "bader_charges_e": {"O105": -1.52, "H109": 0.58, "Si113": 3.21, "O115": -1.38, "N135": -1.24, "H139": 0.48}, "gap_eV": {"r²SCAN+rVV10": 5.49, "HSE06-D3(BJ)": 6.33}, "dipole_e_Å": 0.72}, {"state": "intermediate 1", "is": "a minimum", "energy_eV": -1.68, "lengths_Å": {"H109–N135": 1.06, "H139–O115": 2.1, "Si113–O105": 1.85, "N135–H139": 1.02, "O105–H109": 1.67, "Si113–O115": 1.68}}, {"state": "intermediate 2", "is": "a minimum", "energy_eV": -1.73, "lengths_Å": {"H109–N135": 1.02, "H139–O115": 1.47, "Si113–O105": 1.72, "N135–H139": 1.12, "O105–H109": 3.15, "Si113–O115": 1.8}}, {"state": "saddle 2", "is": "a saddle", "energy_eV": -1.57, "lengths_Å": {"H109–N135": 1.02, "H139–O115": 1.01, "Si113–O105": 1.64, "N135–H139": 1.68, "O105–H109": 3.46, "Si113–O115": 2.51}, "angles_deg": {"H139–N135–H109": 104, "O105–H109–N135": 75, "N135–H139–O115": 173, "Si113–O115–H139": 103, "H109–O105–Si113": 121, "O115–Si113–O105": 78}, "bonded_neighbours_Å": {"O105": "Si81 1.62, Si113 1.64", "H109": "N135 1.02", "Si113": "O120 1.63, O130 1.63, O105 1.64, O125 1.68", "O115": "H139 1.01, C114 1.42", "N135": "H140 1.02, H109 1.02, C134 1.47", "H139": "O115 1.01"}, "bader_charges_e": {"O105": -1.62, "H109": 0.45, "Si113": 3.21, "O115": -1.22, "N135": -1.22, "H139": 0.64}, "gap_eV": {"r²SCAN+rVV10": 5.03, "HSE06-D3(BJ)": 5.96}, "dipole_e_Å": 0.42}, {"state": "the path's end", "is": "a minimum", "energy_eV": -2.28, "lengths_Å": {"H109–N135": 1.02, "H139–O115": 1.03, "Si113–O105": 1.61, "N135–H139": 1.64, "O105–H109": 3.83, "Si113–O115": 6.05}, "bonded_neighbours_Å": {"O105": "Si113 1.61, Si81 1.62", "H109": "N135 1.02", "Si113": "O105 1.61, O120 1.63, O125 1.63, O130 1.63", "O115": "H139 1.03, C114 1.43", "N135": "H109 1.02, H140 1.02, C134 1.47", "H139": "O115 1.03"}, "bader_charges_e": {"O105": -1.62, "H109": 0.45, "Si113": 3.21, "O115": -1.25, "N135": -1.22, "H139": 0.67}, "gap_eV": {"r²SCAN+rVV10": 5.72, "HSE06-D3(BJ)": 6.39}, "dipole_e_Å": 0.9}, {"state": "the surface after the step", "is": "a minimum", "lengths_Å": {"Si113–O105": 1.61}, "bonded_neighbours_Å": {"O105": "Si113 1.61, Si81 1.62", "Si113": "O105 1.61, O120 1.62, O125 1.63, O130 1.64"}, "bader_charges_e": {"O105": -1.62, "Si113": 3.21}, "gap_eV": {"r²SCAN+rVV10": 6.35, "HSE06-D3(BJ)": 7.33}, "band_edges_from_the_vacuum_eV": {"r²SCAN+rVV10": {"highest_filled": -7.27, "lowest_empty": -0.93}, "HSE06-D3(BJ)": {"highest_filled": -8.16, "lowest_empty": -0.82}}, "dipole_e_Å": 0.49}, {"state": "the first leaving gas", "is": "a molecule of CH₄O", "lengths_Å": {"H139–O115": 0.96}, "stiff_vibrations_per_cm": [1368, 1463, 1486, 1500, 2982, 3036, 3107, 3804], "bonded_neighbours_Å": {"O115": "H139 0.96, C114 1.42", "H139": "O115 0.96"}, "bader_charges_e": {"O115": -1.17, "H139": 0.61}, "homo_lumo_gap_eV": {"r²SCAN+rVV10": 6.37, "HSE06-D3(BJ)": 7.05}}, {"state": "the second leaving gas", "is": "a molecule of CH₅N", "lengths_Å": {"H109–N135": 1.01}, "bonded_neighbours_Å": {"H109": "N135 1.01", "N135": "H109 1.01, H140 1.01, C134 1.46"}, "bader_charges_e": {"H109": 0.4, "N135": -1.19}, "homo_lumo_gap_eV": {"r²SCAN+rVV10": 5.48, "HSE06-D3(BJ)": 6.0}}]}, "structures": {"about": "Positions in Å of the reacting groups and the atoms that hold them, with the vacuum along +z. The slab is periodic in its plane, so two bonded atoms may be printed a cell apart. The minima and saddles are r²SCAN+rVV10's.", "the path's start": "Si81 5.10 12.18 12.78; O105 4.95 11.37 14.15; H109 5.81 11.11 14.71; Si113 3.27 12.46 16.69; C114 5.39 12.90 18.28; O115 4.78 12.17 17.22; H116 6.36 12.44 18.48; H117 5.55 13.95 18.00; H118 4.78 12.86 19.18; C119 1.06 13.34 17.89; O120 2.41 12.89 18.00; H121 0.68 13.54 18.90; H122 1.00 14.26 17.30; H123 0.43 12.57 17.42; C124 2.97 9.79 16.33; O125 2.65 11.13 15.99; H126 4.03 9.59 16.11; H127 2.36 9.13 15.71; H128 2.77 9.59 17.38; C129 4.25 14.56 15.31; O130 3.17 13.64 15.57; H131 4.24 15.38 16.03; H132 5.21 14.04 15.34; H133 4.10 14.96 14.30; C134 8.05 11.73 15.43; N135 6.99 10.71 15.57; H136 7.64 12.71 15.68; H137 8.92 11.53 16.05; H138 8.37 11.77 14.39; H139 6.65 10.68 16.52; H140 7.36 9.79 15.33", "saddle 1": "Si81 5.08 12.20 12.87; O105 4.95 11.52 14.30; H109 6.06 10.83 14.84; Si113 3.61 11.92 16.19; C114 5.37 12.25 18.22; O115 5.10 11.81 16.88; H116 6.44 12.12 18.39; H117 5.11 13.31 18.34; H118 4.80 11.67 18.95; C119 1.34 12.47 17.48; O120 2.70 12.11 17.58; H121 0.86 12.30 18.45; H122 1.23 13.53 17.22; H123 0.80 11.88 16.72; C124 2.36 9.49 16.30; O125 2.97 10.54 15.54; H126 3.00 8.61 16.24; H127 1.39 9.26 15.84; H128 2.21 9.78 17.34; C129 4.16 14.38 15.32; O130 3.23 13.28 15.35; H131 4.06 14.98 16.23; H132 5.19 14.01 15.23; H133 3.93 15.00 14.46; C134 8.05 11.36 15.38; N135 6.94 10.38 15.39; H136 7.70 12.27 15.88; H137 8.93 10.95 15.88; H138 8.29 11.60 14.35; H139 6.59 10.23 16.33; H140 7.23 9.49 14.98", "saddle 2": "Si81 5.11 12.23 12.82; O105 4.95 11.60 14.30; H109 8.39 11.84 14.02; Si113 4.19 12.07 15.68; C114 6.79 13.71 17.10; O115 6.33 13.38 15.80; H116 7.62 14.42 17.05; H117 5.97 14.18 17.66; H118 7.10 12.82 17.65; C119 4.30 11.34 18.26; O120 4.95 11.51 17.00; H121 4.67 10.41 18.71; H122 4.55 12.17 18.92; H123 3.21 11.27 18.16; C124 2.83 9.74 15.83; O125 2.78 11.16 15.67; H126 2.77 9.25 14.85; H127 1.97 9.43 16.43; H128 3.74 9.42 16.33; C129 4.01 14.85 15.47; O130 3.47 13.53 15.63; H131 4.65 15.11 16.32; H132 4.60 14.93 14.55; H133 3.17 15.54 15.42; C134 9.48 11.72 15.75; N135 8.22 11.65 15.00; H136 9.85 12.75 15.73; H137 9.29 11.45 16.79; H138 10.26 11.06 15.36; H139 7.01 12.73 15.43; H140 7.86 10.70 15.04", "the path's end": "Si81 5.11 12.30 12.77; O105 4.93 11.73 14.28; H109 8.38 13.38 14.59; Si113 4.10 12.12 15.60; C114 8.42 16.81 16.71; O115 8.39 16.39 15.35; H116 9.31 16.43 17.22; H117 8.46 17.90 16.72; H118 7.53 16.48 17.25; C119 4.84 12.36 18.16; O120 5.21 12.14 16.80; H121 5.71 12.14 18.78; H122 4.54 13.41 18.31; H123 4.01 11.72 18.45; C124 3.18 9.65 16.04; O125 2.90 11.06 15.88; H126 3.61 9.24 15.13; H127 2.24 9.15 16.27; H128 3.88 9.50 16.87; C129 4.09 14.77 15.37; O130 3.33 13.56 15.49; H131 4.90 14.80 16.12; H132 4.52 14.86 14.37; H133 3.42 15.61 15.53; C134 8.82 13.21 16.58; N135 8.02 13.75 15.47; H136 9.85 13.53 16.45; H137 8.45 13.61 17.52; H138 8.79 12.11 16.63; H139 8.24 15.37 15.34; H140 7.06 13.40 15.54"}, "run_times": ["search for the step's paths with the learned potential PET-MAD and D3(BJ) (140 atoms): 13,778 s on 16 vCPUs (AMD EPYC).", "first guesses at the step's saddles with the learned potential PET-MAD and D3(BJ) (140 atoms): 632 s on 16 vCPUs (AMD EPYC).", "searches for saddles and their ends with a learned potential, and not DFT, 3 runs (140 atoms): 38 to 678 s each on one shared H100.", "relaxations with a learned potential, and not DFT, 2 runs (127 to 140 atoms): 57 to 70 s each on one shared H100.", "checks of the proposed structures with the learned potential PET-MAD and D3(BJ), 2 runs (140 atoms): 67 to 425 s each on 8 vCPUs (AMD EPYC).", "search for the lowest product with the learned potential PET-MAD and D3(BJ) (140 atoms): 1,024 s on 16 vCPUs (AMD EPYC).", "single points of a molecule or a capped cluster in HSE06-D3(BJ), ωB97M-V, r²SCAN+rVV10, in a triple-zeta basis, in PySCF, 6 runs (6 to 21 atoms): 33 to 315 s each on 8 vCPUs (AMD EPYC, Intel Xeon).", "single points of a molecule or a capped cluster in HSE06-D3(BJ), ωB97M-V, r²SCAN+rVV10, in a triple-zeta basis, in PySCF, 4 runs (34 atoms): 263 to 362 s each on 16 vCPUs (AMD EPYC, Intel Xeon)."]}